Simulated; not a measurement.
{"series": "Wet etching of SiH₂–SiH₂ in the ring SiH₂(SiH₂)₅, with 3 further water molecules", "what_changes": "the etchant", "about": "These values are gathered from the members' own records, and the series may have further members that aren't given here. A pair of members is compared in the methods that have both. The methods disagree on it if two put it in opposite orders, each by more than any stated margin, and it's otherwise too close to tell if one is within that margin. Signs are counted likewise. A percentage is null where the mean size is within the margin. Agreement between methods doesn't show that they're right.", "quantities": [{"quantity": "the free-energy barrier at 25 °C, in kJ/mol, as the largest rise from the separate reactants, their complex or an intermediate", "methods_and_checks": ["Each cluster is a free molecule, whose name gives the bond that breaks after a dash, or as atoms 1 and 2 of its SMILES, and one step's rate isn't a film's etch rate. The functionals' values are def2-TZVPD single points by PySCF 2.15.1, in SMD water unless another continuum is named, on B3LYP-D4's structures, which a learned potential proposed, and with B3LYP-D4's vibrations. Any CCSD(T) is Psi4 1.11's DLPNO, with MP2's correction to the basis limit and ωB97M-V's solvation. The separate reactants are the cluster alone, and the etchant with its waters, each at 1 mol/L but for water, which is pure. Every method's barrier is along the path whose top is the lowest found by ωB97M-V, though it may start from a minimum beside that path, and every method's highest free energy is on that same path, which needn't be the lowest by the other methods. These calculations missed their check against measurements. ωB97M-V's barriers are 13 kJ/mol (17%) off on average for molecules in water, and order 49 of 53 clearly different pairs rightly, but its differences are about as far off as the measured ones are large. Against films' etch rates it's 27 kJ/mol (30%) off for Si, Ge and their compounds, and 44 (54%) too low for metals' oxides. It orders only 24 of 35 clear pairs of films rightly, and wrongly makes nitride faster than silica in dilute HF, and Ge slower than Si in H₂O₂.", {"for": ["OH⁻"], "about": "Water's own path also runs in such a bath, so a barrier above water's doesn't mean that this etchant slows the step."}, {"for": ["H₂O₂, as an oxidant", "HO₂⁻, as an oxidant", "peracetic acid, as an oxidant"], "about": "In our oxidations by peroxides, ωB97M-V is on average 14 kJ/mol (about 12% of the barrier) above CCSD(T) at 100 highest saddles whose O–O is over 1.7 Å, by up to 49, but on average level with it at 292 shorter ones. So a barrier with a long O–O is probably too high, and its choice between two mechanisms with unlike O–O lengths is unreliable."}, {"for": ["H₂O₂, as an oxidant", "HO₂⁻, as an oxidant", "peracetic acid, as an oxidant"], "about": "The products' complex is the lowest oxidised form that was found, which may lie further steps beyond the last saddle."}], "members": [{"member": "water", "note": "Associative.", "ωB97M-V": 130.2, "PBE0-D3(BJ)": 122.4, "r²SCAN-D4": 120.4, "LC-ωPBE-D3(BJ)": 139.6, "ωB97M-V in C-PCM": 144.6}, {"member": "OH⁻", "note": "Associative.", "ωB97M-V": 52.5, "PBE0-D3(BJ)": 55.9, "r²SCAN-D4": 53.0, "LC-ωPBE-D3(BJ)": 67.7, "ωB97M-V in C-PCM": 46.2}, {"member": "HF", "note": "Associative.", "ωB97M-V": 99.9, "PBE0-D3(BJ)": 106.2, "r²SCAN-D4": 100.5, "LC-ωPBE-D3(BJ)": 114.5, "ωB97M-V in C-PCM": 110.5}, {"member": "F⁻", "note": "Associative.", "ωB97M-V": 92.4, "PBE0-D3(BJ)": 101.2, "r²SCAN-D4": 96.4, "LC-ωPBE-D3(BJ)": 116.0, "ωB97M-V in C-PCM": 85.1}, {"member": "HF₂⁻", "note": "Associative.", "ωB97M-V": 111.6, "PBE0-D3(BJ)": 113.5, "r²SCAN-D4": 101.5, "LC-ωPBE-D3(BJ)": 128.7, "ωB97M-V in C-PCM": 111.4}, {"member": "H₂O₂, as an oxidant", "note": "Oxidation in several steps.", "ωB97M-V": 128.7, "PBE0-D3(BJ)": 114.6, "r²SCAN-D4": 89.5, "LC-ωPBE-D3(BJ)": 150.3, "ωB97M-V in C-PCM": 140.1}, {"member": "HO₂⁻, as an oxidant", "note": "Oxidation in several steps.", "ωB97M-V": 61.5, "PBE0-D3(BJ)": 56.4, "r²SCAN-D4": 46.1, "LC-ωPBE-D3(BJ)": 88.0, "ωB97M-V in C-PCM": 55.3}, {"member": "peracetic acid, as an oxidant", "note": "Oxidation in one step.", "ωB97M-V": 117.4, "PBE0-D3(BJ)": 104.5, "r²SCAN-D4": 75.2, "LC-ωPBE-D3(BJ)": 137.8, "ωB97M-V in C-PCM": 128.0}], "agreement": {"margin": 4.0, "all methods": {"on_each_member's_sign": {"agree": 8, "disagree": 0}, "on_each_pair's_order": {"agree": 17, "disagree": 8, "too_close_to_tell": 3}}, "PBE0-D3(BJ) against ωB97M-V": {"on_each_member's_sign": {"agree": 8, "disagree": 0}, "on_each_pair's_order": {"agree": 22, "disagree": 1, "too_close_to_tell": 5}, "mean_difference": -2.44, "mean_absolute_difference_as_percent_of_the_mean_size": 7.6, "mean_absolute_difference_in_changes_between_members_as_percent_of_their_mean_size": 30.7}, "r²SCAN-D4 against ωB97M-V": {"on_each_member's_sign": {"agree": 8, "disagree": 0}, "on_each_pair's_order": {"agree": 19, "disagree": 7, "too_close_to_tell": 2}, "mean_difference": -13.9, "mean_absolute_difference_as_percent_of_the_mean_size": 15.3, "mean_absolute_difference_in_changes_between_members_as_percent_of_their_mean_size": 59.0}, "LC-ωPBE-D3(BJ) against ωB97M-V": {"on_each_member's_sign": {"agree": 8, "disagree": 0}, "on_each_pair's_order": {"agree": 25, "disagree": 0, "too_close_to_tell": 3}, "mean_difference": 18.6, "mean_absolute_difference_as_percent_of_the_mean_size": 18.7, "mean_absolute_difference_in_changes_between_members_as_percent_of_their_mean_size": 19.4}, "ωB97M-V in C-PCM against ωB97M-V": {"on_each_member's_sign": {"agree": 8, "disagree": 0}, "on_each_pair's_order": {"agree": 26, "disagree": 0, "too_close_to_tell": 2}, "mean_difference": 3.38, "mean_absolute_difference_as_percent_of_the_mean_size": 8.4, "mean_absolute_difference_in_changes_between_members_as_percent_of_their_mean_size": 31.2}}}, {"quantity": "the path's highest free energy above the separate reactants at 25 °C, in kJ/mol", "methods_and_checks": ["Each cluster is a free molecule, whose name gives the bond that breaks after a dash, or as atoms 1 and 2 of its SMILES, and one step's rate isn't a film's etch rate. The functionals' values are def2-TZVPD single points by PySCF 2.15.1, in SMD water unless another continuum is named, on B3LYP-D4's structures, which a learned potential proposed, and with B3LYP-D4's vibrations. Any CCSD(T) is Psi4 1.11's DLPNO, with MP2's correction to the basis limit and ωB97M-V's solvation. The separate reactants are the cluster alone, and the etchant with its waters, each at 1 mol/L but for water, which is pure. Every method's barrier is along the path whose top is the lowest found by ωB97M-V, though it may start from a minimum beside that path, and every method's highest free energy is on that same path, which needn't be the lowest by the other methods. These calculations missed their check against measurements. ωB97M-V's barriers are 13 kJ/mol (17%) off on average for molecules in water, and order 49 of 53 clearly different pairs rightly, but its differences are about as far off as the measured ones are large. Against films' etch rates it's 27 kJ/mol (30%) off for Si, Ge and their compounds, and 44 (54%) too low for metals' oxides. It orders only 24 of 35 clear pairs of films rightly, and wrongly makes nitride faster than silica in dilute HF, and Ge slower than Si in H₂O₂.", {"for": ["OH⁻"], "about": "Water's own path also runs in such a bath, so a barrier above water's doesn't mean that this etchant slows the step."}, {"for": ["H₂O₂, as an oxidant", "HO₂⁻, as an oxidant", "peracetic acid, as an oxidant"], "about": "In our oxidations by peroxides, ωB97M-V is on average 14 kJ/mol (about 12% of the barrier) above CCSD(T) at 100 highest saddles whose O–O is over 1.7 Å, by up to 49, but on average level with it at 292 shorter ones. So a barrier with a long O–O is probably too high, and its choice between two mechanisms with unlike O–O lengths is unreliable."}, {"for": ["H₂O₂, as an oxidant", "HO₂⁻, as an oxidant", "peracetic acid, as an oxidant"], "about": "The products' complex is the lowest oxidised form that was found, which may lie further steps beyond the last saddle."}], "members": [{"member": "water", "ωB97M-V": 130.2, "PBE0-D3(BJ)": 122.4, "r²SCAN-D4": 120.4, "LC-ωPBE-D3(BJ)": 139.6, "ωB97M-V in C-PCM": 144.6}, {"member": "OH⁻", "ωB97M-V": 52.5, "PBE0-D3(BJ)": 55.9, "r²SCAN-D4": 53.0, "LC-ωPBE-D3(BJ)": 67.7, "ωB97M-V in C-PCM": 46.2}, {"member": "HF", "ωB97M-V": 99.9, "PBE0-D3(BJ)": 106.2, "r²SCAN-D4": 100.5, "LC-ωPBE-D3(BJ)": 114.5, "ωB97M-V in C-PCM": 110.5}, {"member": "F⁻", "ωB97M-V": 92.4, "PBE0-D3(BJ)": 101.2, "r²SCAN-D4": 96.4, "LC-ωPBE-D3(BJ)": 116.0, "ωB97M-V in C-PCM": 85.1}, {"member": "HF₂⁻", "ωB97M-V": 111.6, "PBE0-D3(BJ)": 113.5, "r²SCAN-D4": 101.5, "LC-ωPBE-D3(BJ)": 128.7, "ωB97M-V in C-PCM": 111.4}, {"member": "H₂O₂, as an oxidant", "ωB97M-V": 128.7, "PBE0-D3(BJ)": 114.6, "r²SCAN-D4": 89.5, "LC-ωPBE-D3(BJ)": 150.3, "ωB97M-V in C-PCM": 140.1}, {"member": "HO₂⁻, as an oxidant", "ωB97M-V": 61.5, "PBE0-D3(BJ)": 56.4, "r²SCAN-D4": 46.1, "LC-ωPBE-D3(BJ)": 88.0, "ωB97M-V in C-PCM": 55.3}, {"member": "peracetic acid, as an oxidant", "ωB97M-V": 117.4, "PBE0-D3(BJ)": 104.5, "r²SCAN-D4": 75.2, "LC-ωPBE-D3(BJ)": 137.8, "ωB97M-V in C-PCM": 128.0}], "agreement": {"margin": 4.0, "all methods": {"on_each_member's_sign": {"agree": 8, "disagree": 0}, "on_each_pair's_order": {"agree": 17, "disagree": 8, "too_close_to_tell": 3}}, "PBE0-D3(BJ) against ωB97M-V": {"on_each_member's_sign": {"agree": 8, "disagree": 0}, "on_each_pair's_order": {"agree": 22, "disagree": 1, "too_close_to_tell": 5}, "mean_difference": -2.44, "mean_absolute_difference_as_percent_of_the_mean_size": 7.6, "mean_absolute_difference_in_changes_between_members_as_percent_of_their_mean_size": 30.7}, "r²SCAN-D4 against ωB97M-V": {"on_each_member's_sign": {"agree": 8, "disagree": 0}, "on_each_pair's_order": {"agree": 19, "disagree": 7, "too_close_to_tell": 2}, "mean_difference": -13.9, "mean_absolute_difference_as_percent_of_the_mean_size": 15.3, "mean_absolute_difference_in_changes_between_members_as_percent_of_their_mean_size": 59.0}, "LC-ωPBE-D3(BJ) against ωB97M-V": {"on_each_member's_sign": {"agree": 8, "disagree": 0}, "on_each_pair's_order": {"agree": 25, "disagree": 0, "too_close_to_tell": 3}, "mean_difference": 18.6, "mean_absolute_difference_as_percent_of_the_mean_size": 18.7, "mean_absolute_difference_in_changes_between_members_as_percent_of_their_mean_size": 19.4}, "ωB97M-V in C-PCM against ωB97M-V": {"on_each_member's_sign": {"agree": 8, "disagree": 0}, "on_each_pair's_order": {"agree": 26, "disagree": 0, "too_close_to_tell": 2}, "mean_difference": 3.38, "mean_absolute_difference_as_percent_of_the_mean_size": 8.4, "mean_absolute_difference_in_changes_between_members_as_percent_of_their_mean_size": 31.2}}}, {"quantity": "the free energy of the whole reaction with the neutral reagent, between separate molecules with no explicit water at 25 °C, in kJ/mol", "methods_and_checks": ["Each cluster is a free molecule, whose name gives the bond that breaks after a dash, or as atoms 1 and 2 of its SMILES, and one step's rate isn't a film's etch rate. The functionals' values are def2-TZVPD single points by PySCF 2.15.1, in SMD water unless another continuum is named, on B3LYP-D4's structures, which a learned potential proposed, and with B3LYP-D4's vibrations. Any CCSD(T) is Psi4 1.11's DLPNO, with MP2's correction to the basis limit and ωB97M-V's solvation. The separate reactants are the cluster alone, and the etchant with its waters, each at 1 mol/L but for water, which is pure.", "Against eight measured equilibria, ωB97M-V's net reactions are 28 kJ/mol (109%) too favourable for the four in which HF replaces a borate's OH, and 6 (47%) off on average for the rest.", {"for": ["HF"], "about": "Against the NBS tables (Wagman et al., J. Phys. Chem. Ref. Data 11, Suppl. 2, 1982), ωB97M-V in SMD hydrates a lone HF 14 kJ/mol (43%) too weakly, and a water 4 kJ/mol (16%) too strongly, which by itself makes the side with HF too high."}], "members": [{"member": "water", "ωB97M-V": -40.9, "PBE0-D3(BJ)": -21.3, "r²SCAN-D4": -32.5, "LC-ωPBE-D3(BJ)": -28.7, "CCSD(T)": -31.7, "ωB97M-V in C-PCM": -41.5}, {"member": "HF", "ωB97M-V": -72.6, "PBE0-D3(BJ)": -49.2, "r²SCAN-D4": -65.0, "LC-ωPBE-D3(BJ)": -57.6, "CCSD(T)": -62.8, "ωB97M-V in C-PCM": -70.9}, {"member": "H₂O₂, as an oxidant", "ωB97M-V": -477.0, "PBE0-D3(BJ)": -450.8, "r²SCAN-D4": -464.4, "LC-ωPBE-D3(BJ)": -465.8, "CCSD(T)": -483.4, "ωB97M-V in C-PCM": -479.1}, {"member": "peracetic acid, as an oxidant", "ωB97M-V": -480.3, "PBE0-D3(BJ)": -451.8, "r²SCAN-D4": -458.3, "LC-ωPBE-D3(BJ)": -470.2, "CCSD(T)": -484.0, "ωB97M-V in C-PCM": -480.5}], "agreement": {"margin": 4.0, "all methods": {"on_each_member's_sign": {"agree": 4, "disagree": 0}, "on_each_pair's_order": {"agree": 5, "disagree": 1}}, "PBE0-D3(BJ) against ωB97M-V": {"on_each_member's_sign": {"agree": 4, "disagree": 0}, "on_each_pair's_order": {"agree": 5, "disagree": 0, "too_close_to_tell": 1}, "mean_difference": 24.4, "mean_absolute_difference_as_percent_of_the_mean_size": 9.1, "mean_absolute_difference_in_changes_between_members_as_percent_of_their_mean_size": 1.7}, "r²SCAN-D4 against ωB97M-V": {"on_each_member's_sign": {"agree": 4, "disagree": 0}, "on_each_pair's_order": {"agree": 5, "disagree": 0, "too_close_to_tell": 1}, "mean_difference": 12.7, "mean_absolute_difference_as_percent_of_the_mean_size": 4.7, "mean_absolute_difference_in_changes_between_members_as_percent_of_their_mean_size": 2.8}, "LC-ωPBE-D3(BJ) against ωB97M-V": {"on_each_member's_sign": {"agree": 4, "disagree": 0}, "on_each_pair's_order": {"agree": 5, "disagree": 0, "too_close_to_tell": 1}, "mean_difference": 12.1, "mean_absolute_difference_as_percent_of_the_mean_size": 4.5, "mean_absolute_difference_in_changes_between_members_as_percent_of_their_mean_size": 0.9}, "CCSD(T) against ωB97M-V": {"on_each_member's_sign": {"agree": 4, "disagree": 0}, "on_each_pair's_order": {"agree": 5, "disagree": 0, "too_close_to_tell": 1}, "mean_difference": 2.23, "mean_absolute_difference_as_percent_of_the_mean_size": 2.7, "mean_absolute_difference_in_changes_between_members_as_percent_of_their_mean_size": 3.6}, "ωB97M-V in C-PCM against ωB97M-V": {"on_each_member's_sign": {"agree": 4, "disagree": 0}, "on_each_pair's_order": {"agree": 5, "disagree": 0, "too_close_to_tell": 1}, "mean_difference": -0.3, "mean_absolute_difference_as_percent_of_the_mean_size": 0.4, "mean_absolute_difference_in_changes_between_members_as_percent_of_their_mean_size": 0.7}}}]}